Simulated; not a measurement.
{"fragment": "BHF2", "formula": "BHF2", "face": "Rh(111)", "about": "Part of a network of reactions for the thermal atomic layer deposition of Rh on itself. The slab was cut from the crystal at rev-vdW-DF2's lattice (a = 3.811 Å), and is 6.6 Å thick, with its lowest 50% of atoms held. In rev-vdW-DF2's tests of this slab with Cl, CO and an adatom, a finer k-mesh than the energies' moved an energy of adsorption by up to 0.01 eV (0.6%), a wider cell (where the site was the same) by 0.04 eV (2.1%), and more held layers by 0.06 eV (3.0%), where the percentages are of those energies' mean size. The clean slab has no moment in rev-vdW-DF2, but r²SCAN+rVV10 has a magnetic state that is 3 meV an atom lower, which isn't used.", "method": "Plane-wave PAW DFT. rev-vdW-DF2 made the structures and vibrations, from starts that learned potentials proposed, and r²SCAN+rVV10, optB88-vdW and RPBE are single points on those structures. optB88-vdW is close kin to rev-vdW-DF2, so their agreement shows little, and RPBE has no dispersion, so it binds large fragments too weakly. A star marks what is adsorbed. Each fragment is alone in its cell on a clean face, where a film that grows is crowded and rough. Energies are electronic, with no zero-point energy unless they say so. The slab is Rh64, with its lowest 32 atoms held, in a cell of 1.01 nm² by 25 Å, with a dipole correction. Its k-mesh is 2×2 shifted for structures and 3×3 shifted for energies, which are extrapolated from a Gaussian smearing of 0.2 eV. Each energy had a search for lower electronic states. rev-vdW-DF2's also tested for a magnet, and the other methods have spin only where it found one. Free molecules and solids were relaxed in rev-vdW-DF2 too, in cells and meshes of their own, and each method has one cutoff for them and the slab. Atoms count as bonded within 1.22 times the sum of their covalent radii plus 0.1 Å, and hollows of different stacking aren't told apart. Wavenumbers are with the slab held still, so by the reduced mass the stretch of a bond to one of its atoms is too low, by up to about half where that atom is much the lighter.", "search": "The learned potential PET-MAD relaxed 112 starts, which were made by docking it at random sites. It then tried 64 changes to the lowest. Another learned potential relaxed 144 more starts. DFT relaxed 5 of the proposed structures.", "known_errors": ["Against 9 binding energies of H, O and small molecules on Ru, Rh and Ir, derived from measurements, the mean absolute error was 0.33 eV (29% of the mean size) in rev-vdW-DF2, 0.49 (43%) in r²SCAN+rVV10, 0.33 (29%) in optB88-vdW and 0.29 (25%) in RPBE. In rev-vdW-DF2, all of them were too strong. RPBE's error is mostly that of NH₃ and two alkanes, which it binds too weakly or not at all. In rev-vdW-DF2, 7 differences between them of over 0.2 eV (0.61 on average) were 25% off, and 100% had the right sign. So rev-vdW-DF2 missed our pass mark (0.2 eV and 25%, with differences under 50% off and 85% right in sign). Trends between faces are barely tested. No measured case had a halogen, a precursor or a large ligand, or was on Mo or a compound.", "A random 75 early fragments were searched again, about three times as hard and from another seed. In rev-vdW-DF2 that found a state over 0.1 eV lower (3% of a mean formation energy) in 6 of them, by at most 0.8 eV. The larger ones among them had had about 50 to 65 starts on PET-MAD, where later ones have 112."], "first_starts_that_became_something_else_on_PET-MAD": {"BF2* + H*": 108}, "outcome": "No minimum was found in which it stays whole. In rev-vdW-DF2 the lowest of its starts relaxed to BF2* + H*.", "run_times": ["a search for a fragment's poses with the learned potential PET-MAD (68 atoms): 435 s on 16 vCPUs (AMD EPYC).", "relaxations with a learned potential, and not DFT (68 atoms): 31 s on one shared H100.", "rev-vdW-DF2 relaxation of a slab, 6 runs (64 to 68 atoms): 27 to 571 s each on 16 vCPUs (AMD EPYC, Intel Xeon).", "rev-vdW-DF2 single point on a slab, with a search for lower electronic states, 2 runs (64 atoms): 18 to 247 s each on 16 vCPUs (AMD EPYC).", "r²SCAN+rVV10 single point on a slab, with a search for lower electronic states (64 atoms): 101 s on 16 vCPUs (AMD EPYC).", "optB88-vdW single point on a slab, with a search for lower electronic states (64 atoms): 40 s on 16 vCPUs (AMD EPYC).", "RPBE single point on a slab, with a search for lower electronic states (64 atoms): 29 s on 16 vCPUs (AMD EPYC)."]}